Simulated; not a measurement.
{"step": "Rh(hfac)(CO)2* → Rh(hfac)(CO)* + CO*", "covered_by": "hfac*, 1 in the cell, or 0.6 a nm²", "abbreviations": {"hfac": "hexafluoroacetylacetonate, C5HO2F6"}, "face": "Rh(111)", "about": "Part of a network of reactions for the thermal atomic layer deposition of Rh on itself. The slab was cut from the crystal at rev-vdW-DF2's lattice (a = 3.811 Å), and is 6.6 Å thick, with its lowest 50% of atoms held. In rev-vdW-DF2's tests of this slab with Cl, CO and an adatom, a finer k-mesh than the energies' moved an energy of adsorption by up to 0.01 eV (0.6%), a wider cell (where the site was the same) by 0.04 eV (2.1%), and more held layers by 0.06 eV (3.0%), where the percentages are of those energies' mean size. The clean slab has no moment in rev-vdW-DF2, but r²SCAN+rVV10 has a magnetic state that is 3 meV an atom lower, which isn't used.", "method": "Plane-wave PAW DFT in our DFT code. rev-vdW-DF2 made the structures and vibrations, from starts that learned potentials proposed, and r²SCAN+rVV10, optB88-vdW and RPBE are single points on those structures. optB88-vdW is close kin to rev-vdW-DF2, so their agreement shows little. RPBE has no dispersion, so it binds large fragments too weakly, to the slab and to each other. A star marks what is adsorbed. Energies are electronic, with no zero-point energy unless they say so. PET-MAD ran with D3 dispersion. The slab is Rh100, with its lowest 50 atoms held, in a cell of 1.57 nm² by 25 Å, with a dipole correction. Its k-mesh is 2×2 shifted for structures and 3×3 for energies, which are extrapolated from a Gaussian smearing of 0.2 eV. Each energy had a search for lower electronic states. rev-vdW-DF2's also tested for a magnet, and the other methods have spin only where it found one. In a bond or a structure the slab's atoms are marked (s) and the layer's (l), and z is from the slab's highest atom under the layer alone. Atoms count as bonded within 1.22 times the sum of their covalent radii plus 0.1 Å, and hollows of different stacking aren't told apart. Wavenumbers are with the slab held still, so by the reduced mass the stretch of a bond to one of its atoms is too low, by up to about half where that atom is much the lighter. The layer is held still too, so the stretch of a heavy atom's bond to one of its light atoms can be several times too low. The layer's copies are spectators, and whatever the equation names is added to them. Every structure has that same count, which stay whole on the slab but are arranged anew, and its energy is taken against the layer alone, as its own search arranged it, which needn't be the lowest way. What is added can squeeze the spectators into the rest of a small cell, which can cost more than on a wide face at this coverage. Only a metal atom that is added, bare or in a complex, may bond to spectators, and not if one of its ligands is their like. Any other bond to one counts as another species, and so as another step. Whether such a layer would form, or last at a process's temperature, isn't tested here. Each reactant and product is at its lowest found, in a cell of its own with the whole layer. But Rh(hfac)(CO)2* was sought by landing the free molecule, so a lower form may lie behind a barrier. A path may pass through such a form, and the values still count from the given one.", "the_layer_alone_in_rev-vdW-DF2": {"copies_by_their_bonds": {"C to 1 Rh (×3); O to 1 Rh; O to 2 Rh": 1}}, "search": "The learned potential PET-MAD began 18 scans and 40 guesses with the bonds half made, tried tops in 80 further arrangements of the spectators, and refined the lowest. DFT tried 3 of its lowest paths, and a lower one may exist. Moves between sites, of the spectators too, are taken to be faster than the step.", "known_errors": ["Against 15 barriers of small molecules on Ru, Rh, Ir and NiAl, derived from measurements (three are those of functionals that match molecular beams, one of them RPBE), the mean absolute error was 0.41 eV (46% of the mean size) in rev-vdW-DF2, 0.50 (55%) in r²SCAN+rVV10, 0.35 (39%) in optB88-vdW and 0.16 (18%) in RPBE. On average rev-vdW-DF2 put the 7 from the gas 0.56 eV (77%) too low, the 5 splittings on the surface 0.29 eV (31%) too low and the 3 recombinations 0.28 eV (22%) too high. In rev-vdW-DF2, 29 differences between them of over 0.2 eV (0.87 on average) were 58% off, and 86% had the right sign. So rev-vdW-DF2 missed our pass mark (0.2 eV and 25%, with differences under 50% off and 85% right in sign). RPBE met it. Trends between faces are barely tested. No measured case had a halogen, a precursor or a large ligand, or was on Mo or a silicide.", "In all 26 whole reactions that were checked against tabulated enthalpies (of metal halides, carbonyls and RuO₄), all four methods put the way from the gaseous precursor to the film too far uphill, by a mean 1.6 to 1.9 eV a molecule (47% to 57% of the mean size). Their spread doesn't show this error, and how it's shared among the steps is unknown.", "That check is of clean faces. Among spectators only two values were checked, water's binding among O on Ru and CO's barrier to burning among O on Rh (with 0.44 of a layer, against the measured 0.5), and the mean absolute error was 0.18 eV (20% of the mean size) in rev-vdW-DF2, 0.33 (37%) in r²SCAN+rVV10, 0.18 (21%) in optB88-vdW and 0.27 (30%) in RPBE. These are too few for a pass.", "A lower arrangement may exist. A fragment that is no step's reactant has seldom had such a start.", "Of 161 random states and tops on covered faces, a search twice as long from another seed found one lower by over 0.1 eV for 29 (18%), by 1.12 eV at most, and only a higher one for 25. It found one for 1 of the 2 that had none.", "In 14 random cases with no spin in the narrower cells, VASP's r²SCAN+rVV10 gave the saddles' heights over their two ends within 0.008 eV of this program's on average (1.0% of their mean size), and 0.04 eV at worst."], "outcome": "The top is a saddle that was converged on DFT's forces, with a negative curvature along its mode. DFT relaxations from its two sides gave the structures before and after it. Those could stop at 0.05 eV/Å, so either may be a shelf and no true minimum.", "top_above_the_reactants_eV": {"covered": {"rev-vdW-DF2": 0.43, "r²SCAN+rVV10": 0.54, "optB88-vdW": 0.38, "RPBE": 0.08, "range": "0.46 eV, 129% of their mean size (0.16 eV without RPBE)"}, "clean": {"rev-vdW-DF2": 0.4, "r²SCAN+rVV10": 0.44, "optB88-vdW": 0.38, "RPBE": 0.27}}, "top_above_the_free_molecule_eV": {"covered": {"rev-vdW-DF2": -2.81, "r²SCAN+rVV10": -3.59, "optB88-vdW": -2.96, "RPBE": 0.14, "range": "3.73 eV, 157% of their mean size (0.78 eV without RPBE)", "signs": "differ, but only by RPBE's"}, "clean": {"rev-vdW-DF2": -2.98, "r²SCAN+rVV10": -3.82, "optB88-vdW": -3.04, "RPBE": -0.14}}, "rise_of_the_top_from_the_clean_face_eV": {"rev-vdW-DF2": 0.17, "r²SCAN+rVV10": 0.22, "optB88-vdW": 0.08, "RPBE": 0.28, "range": "0.20 eV, 107% of their mean size (0.14 eV without RPBE)", "signs": "agree"}, "entrance": "PET-MAD pressed the molecule through the layer onto the slab and lifted it off in several ways, and DFT relaxed only the highest point of the lowest one or two, with the height of its centre held and springs that keep its bonds from stretching far, which can raise it. A point whose layer then moved by over 0.8 Å is passed over, so the easiest way in may be lower. It lay 3.1 Å from the slab, and at -0.54 eV against the free molecule in rev-vdW-DF2. So no clear barrier over the gas was seen, but the potential may hide one further in.", "rates": {"about": "By transition-state theory, at kT/h over the highest in free energy of the top and the two sides, with no tunnelling, diffusion or count of equivalent paths. Where two fragments meet, a constant is per site, and is to be multiplied by both coverages. The adsorbate's atoms vibrate harmonically on a rigid slab, with imaginary modes and those under 50 cm⁻¹ raised to that, which understates the entropy of what is loosely bound. They leave out the layer's own vibrations and the entropy of its arrangements. The products apart have no energy here, so no rise to them is counted.", "°C": [200, 300, 400], "forward": {"rev-vdW-DF2_zero_point_change_to_the_top_eV": -0.01, "rev-vdW-DF2_prefactor_over_the_top_at_300_°C_per_s": "3.2e+13", "log10_rate_constant_per_s": {"rev-vdW-DF2": [9.0, 9.8, 10.4], "r²SCAN+rVV10": [7.9, 8.9, 9.6], "optB88-vdW": [9.6, 10.3, 10.8], "RPBE": [12.7, 12.9, 13.0], "range": [4.8, 4.0, 3.4], "range_without_RPBE": [1.7, 1.4, 1.2]}}, "from_the_gas": {"about": "Of an ideal gas that is trapped at every collision, and then either leaves or takes this step, on 15 sites a nm². It assumes a free way to where the path begins, which may be a ready hole in the layer, so the real chance may be orders of magnitude lower.", "collisions_per_site_and_s_at_10_Pa": [4200.0, 3800.0, 3500.0], "log10_chance_per_collision_if_the_way_in_is_free": {"rev-vdW-DF2": [0.0, 0.0, 0.0], "r²SCAN+rVV10": [0.0, 0.0, 0.0], "optB88-vdW": [0.0, 0.0, 0.0], "RPBE": [-7.7, -7.4, -7.2], "range": [7.7, 7.4, 7.2], "range_without_RPBE": [0.0, 0.0, 0.0]}}}, "in_rev-vdW-DF2": {"apart": {"Rh(hfac)(CO)2*": "Rh to 3 Rh; C to 1 Rh (×5); O to 1 Rh"}, "along_the_path": {"before": {"eV_against_the_top_on_the_structures_mesh": -0.38, "parting_Rh1–C2_Å": 2.04, "bonded": "Rh to 3 Rh; C to 1 Rh (×5); O to 1 Rh"}, "top": {"eV_against_the_top_on_the_structures_mesh": 0.0, "parting_Rh1–C2_Å": 2.83, "bonded": "Rh to 3 Rh; C to 1 Rh (×4)"}, "after": {"eV_against_the_top_on_the_structures_mesh": -0.27, "parting_Rh1–C2_Å": 3.42, "bonded": "Rh to 3 Rh; C to 3 Rh; C to 1 Rh (×3)"}}, "at_the_top": {"bonds_to_the_slab_Å": {"Rh1–Rh(s)": [2.45, 2.69, 2.73], "C2–Rh(s)": [1.87], "C4–Rh(s)": [2.02], "C7–Rh(s)": [2.16], "C8–Rh(s)": [2.2]}, "own_bonds_Å": {"C2–O3": 1.17, "Rh1–C4": 1.98, "C4–O5": 1.17, "Rh1–O6": 2.09, "O6–C7": 1.35, "C7–C8": 1.5, "C8–C10": 1.43, "Rh1–O11": 2.06, "C10–O11": 1.27, "C10–C12": 1.55, "C12–F13": 1.34, "C12–F14": 1.35, "C12–F15": 1.35, "C7–C16": 1.54, "C16–F17": 1.34, "C16–F18": 1.36, "C16–F19": 1.36}, "bader_charge_e": -0.69, "bader_charges_e": {"Rh1": 0.63, "C2": 0.88, "O3": -1.08, "C4": 0.85, "O5": -1.06, "O6": -0.99, "C7": 0.56, "C8": -0.1, "C10": 0.8, "O11": -1.03, "C12": 1.78, "F13": -0.62, "F14": -0.61, "F15": -0.64, "C16": 1.74, "F17": -0.64, "F18": -0.64, "F19": -0.61}, "work_function_eV": {"the_layer_alone": 5.72, "with_it": 5.99}, "wavenumbers_cm-1": "161i 28 43 50 52 58 66 69 77 85 109 112 156 164 175 198 207 210 229 239 267 288 331 338 369 392 422 424 430 453 486 489 493 510 557 568 627 646 673 723 767 821 914 975 1057 1061 1094 1106 1119 1151 1177 1214 1379 1454 1838 1905 3044", "to_the_nearest_spectators_Å": ["F17–F(l) 2.59"], "structure_Å": "Rh1 0.00 0.00 1.88; C2 -2.34 1.58 1.61; O3 -2.78 1.73 2.68; C4 1.20 1.57 1.98; O5 1.63 2.29 2.80; O6 -1.39 -1.54 2.10; C7 -1.04 -2.83 1.94; C8 0.39 -3.27 1.97; H9 0.49 -4.33 2.23; C10 1.40 -2.46 2.59; O11 1.41 -1.21 2.77; C12 2.58 -3.18 3.30; F13 3.76 -2.60 3.00; F14 2.38 -3.09 4.63; F15 2.66 -4.49 2.98; C16 -1.89 -3.72 2.88; F17 -3.21 -3.54 2.72; F18 -1.63 -5.05 2.72; F19 -1.59 -3.42 4.17; Rh(s) -0.05 -0.97 -0.37; Rh(s) -1.43 1.36 -0.01; Rh(s) 1.30 1.37 -0.03; Rh(s) -1.42 -3.29 -0.13; Rh(s) 1.26 -3.29 -0.05; F(l) -5.69 -2.82 2.87"}}, "run_times": ["a search for a fragment's layers with the learned potential PET-MAD (184 atoms): 4,902 s on 16 vCPUs (AMD EPYC).", "anneals by molecular dynamics, and relaxations with a learned potential, and not DFT (114 atoms): 43 s on one shared H100.", "relaxations with a learned potential, and not DFT (114 atoms): 3 s on one shared H100.", "rev-vdW-DF2 relaxation of a slab in our DFT code, 4 runs (114 atoms): 243 to 383 s each on 16 vCPUs (AMD EPYC).", "rev-vdW-DF2 single point on a slab in our DFT code, with a search for lower electronic states, 4 runs (114 to 133 atoms): 110 to 1,671 s each on 16 vCPUs (AMD EPYC, Intel Xeon).", "a search for a fragment's poses with the learned potential PET-MAD (119 atoms): 3,265 s on 16 vCPUs (Intel Xeon).", "a search for a step's saddles with the learned potential PET-MAD, 2 runs (119 to 133 atoms): 1,345 to 1,855 s each on 16 vCPUs (AMD EPYC, Intel Xeon).", "a search for a fragment's poses among spectators with the learned potential PET-MAD (133 atoms): 1,728 s on 16 vCPUs (Intel Xeon).", "rev-vdW-DF2 search for a saddle and its ends in our DFT code, with the learned potential PET-MAD choosing the steps (133 atoms): 3,904 s on 16 vCPUs (Intel Xeon).", "r²SCAN+rVV10 single point on a slab in our DFT code, with a search for lower electronic states, 2 runs (114 to 133 atoms): 757 to 981 s each on 16 vCPUs (Intel Xeon).", "optB88-vdW single point on a slab in our DFT code, with a search for lower electronic states, 2 runs (114 to 133 atoms): 203 to 236 s each on 16 vCPUs (Intel Xeon).", "RPBE single point on a slab in our DFT code, with a search for lower electronic states, 2 runs (114 to 133 atoms): 178 to 187 s each on 16 vCPUs (Intel Xeon).", "rev-vdW-DF2 force constants of an adsorbate by finite differences in our DFT code, 4 runs (133 atoms): 1,391 to 3,439 s each on 16 vCPUs (AMD EPYC, Intel Xeon)."]}